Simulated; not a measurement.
{"formula": "MnAu12Zn3", "space_group": "P-6m2", "property": "Bader charges", "method": {"name": "r²SCAN, with Bader's analysis of the density", "program": "our DFT code", "known_error": "In our tests on over 100 crystals, our DFT code's and VASP's mean charges of an element differed by 0.01 e in the median, and by about 0.3 e at most, in perchlorates, where our DFT code's match a calculation with all the electrons."}, "notes": ["Sites are numbered by element in the order of the structure's list, and are given only where an element's atoms differ by 0.05 e or more.", "A Bader charge is not an oxidation state: in a salt it's usually smaller, and in an alloy it also counts how the atoms share the space.", "Our own script averages the atoms' charges, and gives any maximum of the density on a bond between two like atoms of a non-metal or metalloid to those atoms.", "Electrons between the atoms, as in an electride, count as an atom's unless the density has a maximum there.", "The values leave out spin–orbit coupling.", "The remaining notes are on the crystal's structure and ground state.", "r²SCAN can give a metal moments that are too large, or that the real one lacks, and can choose the wrong order."], "caution": "The crystal's structure or ground state is in some doubt; see the notes after the results.", "values": {"mean_charges_e": {"Mn": 1.09, "Au": -0.27, "Zn": 0.71}, "charges_of_unlike_sites_e": {"Au1": -0.3, "Au2": -0.23, "Au3": -0.27}, "mean_basin_volumes_Å3": {"Mn": 11.1, "Au": 18.5, "Zn": 11.5}}, "structure": {"cell": {"a": 5.74, "c": 9.381}, "sites": [["Mn", "1a", 0, 0, 0], ["Au", "3j", 0.5024, 0.4976, 0], ["Au", "3k", 0.8305, 0.1695, 0.5], ["Au", "6n", 0.1668, 0.8332, 0.2508], ["Zn", "1d", "1/3", "2/3", 0.5], ["Zn", "2i", "2/3", "1/3", 0.2488]], "relaxed_in": "r²SCAN", "starting_structure": "a calculated one, made by putting other elements into a structure from the Materials Project or the Crystallography Open Database and relaxing it with the learned potential PET-OMat"}, "ground_state": {"method": "r²SCAN", "program": "our DFT code", "energy_above_hull_meV_per_atom": 29, "magnetic_order": "antiferromagnetic"}, "notes_on_the_results": {"notes": ["The remaining notes are on the crystal's structure and ground state.", "A non-collinear magnetic order, of which none was calculated, is likely to be lower.", "In its magnetic order, a distortion strains the crystal by up to 0.2%, which is averaged out in the structure that is given."]}, "run_times": {"this_property": ["Our DFT code, r²SCAN single point with Bader charges (32 atoms, 168 k-points, spin-polarised): 5.5 min on 16 vCPUs (AMD EPYC)."]}}